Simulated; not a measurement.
{"formula": "Sr2MgMoO6", "space_group": "I4/m", "property": "spin–orbit splittings at the band edges", "method": {"name": "r²SCAN with spin–orbit coupling", "program": "dft", "known_error": "In our tests on 11 semiconductors with no atom heavier than tellurium, r²SCAN's split-off energies were typically 5% under the measured ones (in Carrier and Wei, arXiv:cond-mat/0403409), while its gaps are usually too narrow, and its spin splittings have had only one test against measurement (Sakano et al., arXiv:1205.3005)."}, "notes": ["The bands, and so the gap, were made self-consistent with spin–orbit coupling, with no atom moved.", "The crystal has an inversion, which with time reversal keeps every level twofold, so no band's spins are split.", "Coordinates of k are in the reciprocal axes of the conventional cell.", "The remaining notes are on the crystal's structure and ground state.", "A measured crystal that otherwise matches it is reported with a distortion to a lower symmetry, which the calculated one lacks.", "The gap in r²SCAN is typically 20 to 30% too narrow, by our tests."], "structure": {"cell": {"a": 5.559, "c": 7.96}, "sites": [["Sr", "4d", 0, 0.5, 0.25], ["Mg", "2a", 0, 0, 0], ["Mo", "2b", 0, 0, 0.5], ["O", "4e", 0, 0, 0.259], ["O", "8h", 0.2238, 0.2946, 0]], "relaxed_in": "r²SCAN", "starting_structure": "a calculated one from the Materials Project"}, "values": {"r²SCAN_gap_without_the_coupling_eV": 2.57, "r²SCAN_gap_with_the_coupling_eV": 2.56, "valence_top_at": "near k = (0.19, 0.19, 0)", "conduction_bottom_at": "zone-boundary point k = (0.5, 0.5, 0)", "valence_spin_splitting_meV": 0, "valence_spin_splitting_coefficient_α_eV_Å": 0, "conduction_spin_splitting_meV": 0, "conduction_spin_splitting_coefficient_α_eV_Å": 0}, "measured": ["Measured: band gap 2.7 eV (powder, diffuse reflectance)."], "ground_state": {"method": "r²SCAN", "program": "dft", "energy_above_hull_meV_per_atom": 0, "magnetic_order": "none"}, "notes_on_the_results": {"notes": ["Without the coupling, neither edge is a threefold level that lies clear of the other bands, so no split-off energy is given."]}, "run_times": {"this_property": ["r²SCAN+SOC single point with band energies (10 atoms, 4×4×4 k-mesh, with a search for the band edges): 40 s on 16 vCPUs (Intel Xeon)."]}}